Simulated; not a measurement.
{"series": "Planar faults in L1₀ TiAl", "what_changes": "the fault or slip", "about": "These values are gathered from the members' own records, and the series may have further members that aren't given here. A pair of members is compared in the methods that have both. The methods disagree on it if two put it in opposite orders, each by more than any stated margin, and it's otherwise too close to tell if one is within that margin. Signs are counted likewise. A percentage is null where the mean size is within the margin. Agreement between methods doesn't show that they're right.", "quantities": [{"quantity": "the fault's energy, in mJ/m²", "methods_and_checks": [{"for": ["antiphase boundary on (1 0 0), with a shift of 1/2[0 1 1]", "complex stacking fault on (1 1 1), with a shift of 1/6[-2 1 1]", "superlattice extrinsic stacking fault on (1 1 1), with a shift of 1/6[1 1 -2] on each of two neighbouring planes", "superlattice intrinsic stacking fault on (1 1 1), with a shift of 1/6[1 1 -2]"], "about": "r²SCAN relaxed a member in our DFT code, with plane waves and PAW, and any other functional is a single point on that structure, scaled to its own volume but for HSE06 and TASK. This method missed its check against measurements. On 15 faults in eight ordered metals the median error was 41% (57 mJ/m²), 13 were too high, seven of them twofold or more, and only 52 of 75 pairs were in the right order."}, {"for": ["coherent twin boundary on (1 1 1)"], "about": "r²SCAN relaxed a member in our DFT code, with plane waves and PAW, and any other functional is a single point on that structure, scaled to its own volume but for HSE06 and TASK. Boundaries of this sort haven't been checked against measurements."}], "members": [{"member": "antiphase boundary on (1 0 0), with a shift of 1/2[0 1 1]", "note": "For 2 of the structures r²SCAN's search found a state with moments on most atoms of an element, of up to 0.7 μB, and up to 2.4 meV an atom lower. The host isn't a magnet, so that was taken as the functional's error, and the state without spin is given.", "r2SCAN": 376.0, "PBEsol": 314.0, "RPBE": 304.0, "LDA": 325.0}, {"member": "coherent twin boundary on (1 1 1)", "note": "For 2 of the structures r²SCAN's search found a state with moments on most atoms of an element, of up to 0.6 μB, and up to 1.9 meV an atom lower. The host isn't a magnet, so that was taken as the functional's error, and the state without spin is given.", "r2SCAN": 89.4, "PBEsol": 70.8, "RPBE": 75.3, "LDA": 70.3}, {"member": "complex stacking fault on (1 1 1), with a shift of 1/6[-2 1 1]", "note": "For 1 of the structures r²SCAN's search found a state with moments on most atoms of an element, of up to 0.6 μB, and up to 0.7 meV an atom lower. The host isn't a magnet, so that was taken as the functional's error, and the state without spin is given.", "r2SCAN": 393.0, "PBEsol": 346.0, "RPBE": 333.0, "LDA": 370.0}, {"member": "superlattice extrinsic stacking fault on (1 1 1), with a shift of 1/6[1 1 -2] on each of two neighbouring planes", "note": "For 1 of the structures r²SCAN's search found a state with moments on most atoms of an element, of up to 0.6 μB, and up to 2.9 meV an atom lower. The host isn't a magnet, so that was taken as the functional's error, and the state without spin is given.", "r2SCAN": 182.0, "PBEsol": 145.0, "RPBE": 152.0, "LDA": 145.0}, {"member": "superlattice intrinsic stacking fault on (1 1 1), with a shift of 1/6[1 1 -2]", "note": "For 1 of the structures r²SCAN's search found a state with moments on most atoms of an element, of up to 0.6 μB, and up to 1.8 meV an atom lower. The host isn't a magnet, so that was taken as the functional's error, and the state without spin is given.", "r2SCAN": 197.0, "PBEsol": 164.0, "RPBE": 171.0, "LDA": 165.0, "r2SCAN in VASP": 197.0}], "agreement": {"margin": 2.0, "all methods": {"on_each_member's_sign": {"agree": 5, "disagree": 0}, "on_each_pair's_order": {"agree": 10, "disagree": 0}}, "PBEsol against r2SCAN": {"on_each_member's_sign": {"agree": 5, "disagree": 0}, "on_each_pair's_order": {"agree": 10, "disagree": 0}, "mean_difference": -39.5, "mean_absolute_difference_as_percent_of_the_mean_size": 16.0, "mean_absolute_difference_in_changes_between_members_as_percent_of_their_mean_size": 12.6}, "RPBE against r2SCAN": {"on_each_member's_sign": {"agree": 5, "disagree": 0}, "on_each_pair's_order": {"agree": 10, "disagree": 0}, "mean_difference": -40.4, "mean_absolute_difference_as_percent_of_the_mean_size": 16.3, "mean_absolute_difference_in_changes_between_members_as_percent_of_their_mean_size": 18.7}, "LDA against r2SCAN": {"on_each_member's_sign": {"agree": 5, "disagree": 0}, "on_each_pair's_order": {"agree": 10, "disagree": 0}, "mean_difference": -32.4, "mean_absolute_difference_as_percent_of_the_mean_size": 13.1, "mean_absolute_difference_in_changes_between_members_as_percent_of_their_mean_size": 9.7}}}]}